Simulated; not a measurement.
{"title": "CF₄ breaking its C–F bond, on bare hexagonal La₂O₃(0001)", "sort": "an etchant's dissociation", "process": "chemical etching, by neutral molecules or atoms in a vacuum, with no ions, light or solvent", "equation": "the surface + CF₄(g) → CF₃ (on 1 La and 1 O) + F (on 3 La), with the surface's La58–O85 formed", "notation": "A star marks an atom that is bound to the rest of the solid, a dot a dangling bond, and (g) one molecule or atom in the gas.", "surface": "bare hexagonal La₂O₃(0001).", "molecules": ["CF₄, carbon tetrafluoride"], "series": [{"series": "A molecule breaks one of its bonds on a bare surface (the surface: bare hexagonal La₂O₃(0001))", "what_changes": "the etchant", "here": "CF₄"}, {"series": "A molecule breaks one of its bonds on a bare surface (the etchant: CF₄)", "what_changes": "the surface and its site", "here": "bare hexagonal La₂O₃(0001)"}], "method": {"slab": "The slab was cut from the bulk crystal, with 2 layers of five planes, of which the lowest is held. Its back is bare and relaxed. For this record DFT relaxed all but the 45 held atoms of the slab's 90 (La₃₆O₅₄), in a periodic cell of 11.79 by 11.79 Å at 120° (1.20 nm²) that is 27.5 Å high. The cell's sides and the held atoms' places were set beforehand, with our DFT code, another plane-wave PAW code.", "dft": "Plane-wave PAW DFT in VASP 6.6.1, with a cutoff of 500 eV, the Γ point alone, Gaussian smearing of 0.01 eV and a dipole correction. Each gas is one molecule in a box, at the same cutoff. The PAW datasets are VASP's C_GW_new, F_GW_new, La_GW and O_GW_new, whose projectors are applied in real space on slabs. Structures were converged on r²SCAN+rVV10's own forces, to 0.03 eV/Å unless a doubt says otherwise, by our optimiser, in which a learned potential only chooses the next point. Each energy is then a single point from a fresh start, with its total moment held at a whole number. Where a closed shell on a slab had orbitals that polarise easily, or a narrow gap, a start with opposed moments was tried too, and a triplet if that won, if the gap was narrow or, in r²SCAN+rVV10, if one atom had filled and empty levels close together. A molecule with a small gap was tried at other total moments. Other methods began from r²SCAN+rVV10's moments, and on a slab kept an open shell's total. The lowest state is given, and that search can miss a lower one. The values in HSE06-D3(BJ), rev-vdW-DF2 and RPBE are such single points on r²SCAN+rVV10's structures, and not those methods' own minima or saddles. RPBE has no dispersion term, so can put a state that dispersion binds, as it does a large adsorbed molecule, far too high. Short launches in RPBE start each run, seed its spins, and print the charges of r²SCAN+rVV10's orbitals, which they then hold still. Their energies and forces, of which VASP can warn, aren't used. HSE06's exact exchange is on VASP's coarser grid (PRECFOCK = Fast), which by an estimate puts about 1% of such cases off by 0.02 to 0.05 eV, or over 10% of a small value.", "search": "Paths were searched with the potential PET-MAD (PET-MAD-S 1.6, learned from r²SCAN without spin), with D3(BJ) added. From 1 choice of reacting atoms it relaxed 288 poses with the bonds half made, tried to climb from 8 of them to saddles, and drove the bonds from 30 other starts, and found 23 paths, repeats included. 2 of the lowest paths were then tried in DFT. A path, or another reaction altogether, may exist. Beside those counts, a second search from 25 new starts, with another learned potential, offered DFT no further path. The lowest product was sought from poses of the whole gas, and then by 196 relaxations in another learned potential, with the fragments set down at random sites or as in like cases' products. DFT relaxed 2 of the forms that those searches gave. The times that are listed leave out those searches' runs on the potentials.", "zero_point_terms": "They are harmonic, from the vibrations of 14 atoms at and around the reacting bonds, with all the others held. DFT's are from central differences of 0.03 Å, which soften the turning of an X–H, so that a free H₂'s or HF's reads up to about 200i cm⁻¹. "}, "known_errors": ["This sort of step hasn't been checked against measurements. Where 17 saddles from the same search were set against experiments, mostly for small molecules on silicon and metals, r²SCAN+rVV10's energy from the gas was off by 0.38 eV on average (70% of their mean size), and too low in 16. These checks, and any counts of repeated searches, are from calculations in our DFT code, another code. The quickest 26 of 28 steps that were searched afresh in both codes had the same sort of outcome, though in one a search found only a part of the path. Their r²SCAN+rVV10 barriers and other energies differed by a mean 0.018 eV (under 2%), and by at most 0.05 eV but for two reaction energies (0.13 and 0.28 eV), whose searches probably found different products. The other 2 weren't compared.", "In a random 44 steps with a whole barrier, a harder search from another seed moved that by a mean 0.04 eV (3%), and lowered no highest saddle by over 0.05 eV, but in two it found only a barrier 0.3 or 0.5 eV (5 or 48%) higher. Of eight with a partial or stray path, it lowered one by 1.05 eV (75% of those barriers' mean). Of 11 with no barrier, it gave a saddle in one. ", "Energies are electronic ones, extrapolated to no smearing, with no zero-point, thermal or entropy terms and no spin–orbit coupling. They hold for this slab and coverage, and the slab's size wasn't varied for this case."], "reacting_bonds": {"mechanism_searched": "One C–F bond parts. The halves were drawn towards open atoms of the surface, but are free to end anywhere, or to part further.", "where_the_product's_search_began": "with F drawn to La and C to O", "bonds_to_break": ["F92–C91"], "pairs_that_the_search_drew_together": ["La73–F92", "O82–C91"]}, "outcome": "No path for this step was found, so the barrier is unknown. The search ended thus: “The search hadn't ended after 166 DFT calculations.” The product is the lowest that a separate search with the potential found, relaxed by DFT. That was the first search's, and a lower one was then found. The lowest product found with no other bond of the gas parted is another form of CF₃ (on 1 La and 1 O) + F (on 3 La).", "values": [{"quantity": "barrier", "definition": "No path was found.", "eV": null}, {"quantity": "adsorption energy", "definition": "The energy of the adsorbed complex less that of the reactants apart. It's negative where the gas binds, before it reacts. Only places near the reacting sites were searched.", "eV": {"r²SCAN+rVV10": -0.29, "HSE06-D3(BJ)": -0.24, "rev-vdW-DF2": -0.2, "RPBE": 0.15}, "agreement": "The slab's 3 methods with dispersion agree on the sign, and span 0.09 eV, or 31% of r²SCAN+rVV10's value. RPBE, without dispersion, has the opposite sign to r²SCAN+rVV10.", "zero_point_term_to_add_eV": {"r²SCAN+rVV10": 0.04}}, {"quantity": "reaction energy", "definition": "The energy of the surface after the step less that of the reactants apart. It's negative where the step releases energy.", "eV": {"r²SCAN+rVV10": -2.26, "HSE06-D3(BJ)": -2.17, "rev-vdW-DF2": -1.99, "RPBE": -1.24}, "agreement": "The slab's 3 methods with dispersion agree on the sign, and span 0.27 eV, or 12% of r²SCAN+rVV10's value. RPBE, without dispersion, has the same sign as r²SCAN+rVV10.", "zero_point_term_to_add_eV": {"r²SCAN+rVV10": 0.04}}, {"quantity": "reaction energy to the lowest product found", "definition": "The energy of the same bond's splitting, to the lowest product of a separate search over sites and conformers, which a learned potential proposed and DFT relaxed. No path to that product was calculated. This case's series take this value. In it C91 is bonded to O85, F94, F93 and F95; F92 is bonded to La78, La79 and La76. The lowest product also has La63–O90 formed, which its energy includes.", "eV": {"r²SCAN+rVV10": -2.42, "HSE06-D3(BJ)": -2.38, "rev-vdW-DF2": -2.17, "RPBE": -1.47}, "agreement": "The slab's 3 methods with dispersion agree on the sign, and span 0.25 eV, or 10% of r²SCAN+rVV10's value. RPBE, without dispersion, has the same sign as r²SCAN+rVV10."}], "states": {"about": "All of these are r²SCAN+rVV10's, unless a key names another method. An atom's number is its place in the cell, and a bonded neighbour is any atom within about 1.3 times the sum of the covalent radii, which at a saddle can be a mere contact. Energies count from the surface before the step, with any arriving gas far away. Stiff vibrations are the harmonic ones above 1300 cm⁻¹, of the atoms around the reacting bonds alone. A slab's gap and edges are those of the whole thin slab at its k-points, surface states and underside included, so they aren't the material's own. Where a molecule has no bound empty level, its LUMO is a state of its box. The dipole is the whole cell's, and is positive where its positive end is on top. Bader's charges are from VASP's smooth valence density, in basins that critic2 found, and in tests lay up to 0.23 e from those of our DFT code (about 6% of Si's, and 10% of H's). ", "in_order": [{"state": "the surface before the step", "is": "a minimum", "bonded_neighbours_Å": {"La73": "O84 2.35, O82 2.35, O85 2.35, O64 2.72, O68 2.72, O67 2.72", "O82": "La73 2.35, La79 2.35, La74 2.35"}, "bader_charges_e": {"La73": 2.08, "O82": -1.37}, "gap_eV": {"r²SCAN+rVV10": 4.46, "HSE06-D3(BJ)": 5.38}, "band_edges_from_the_vacuum_eV": {"r²SCAN+rVV10": {"highest_filled": -5.8, "lowest_empty": -1.34}, "HSE06-D3(BJ)": {"highest_filled": -6.45, "lowest_empty": -1.07}}, "dipole_e_Å": 0.01}, {"state": "the arriving gas", "is": "a molecule of CF₄", "lengths_Å": {"F92–C91": 1.32}, "bonded_neighbours_Å": {"C91": "F94 1.32, F95 1.32, F92 1.32, F93 1.32", "F92": "C91 1.32"}, "bader_charges_e": {"C91": 2.64, "F92": -0.66}, "homo_lumo_gap_eV": {"r²SCAN+rVV10": 10.78, "HSE06-D3(BJ)": 11.86}}, {"state": "the adsorbed complex", "is": "a minimum off the path, the lowest that was found with the gas whole, which may lie at another site", "energy_eV": -0.29, "lengths_Å": {"F92–C91": 1.33, "F92–La73": 3.04, "F93–La74": 3.26}, "bonded_neighbours_Å": {"La73": "O84 2.34, O85 2.35, O82 2.35, O67 2.69, O68 2.74, O64 2.74, F92 3.04", "La74": "O86 2.34, O83 2.34, O82 2.34, O69 2.70, O68 2.74, O65 2.74", "C91": "F94 1.32, F95 1.32, F93 1.33, F92 1.33", "F92": "C91 1.33, La73 3.04", "F93": "C91 1.33"}, "bader_charges_e": {"La73": 2.08, "La74": 2.08, "C91": 2.63, "F92": -0.67, "F93": -0.67, "sum over the atoms from the gas": -0.03}, "gap_eV": {"r²SCAN+rVV10": 4.48, "HSE06-D3(BJ)": 5.38}, "dipole_e_Å": 0.07}, {"state": "the surface after the step", "is": "a minimum", "energy_eV": -2.26, "lengths_Å": {"F92–C91": 2.89, "La73–F92": 2.47, "O82–C91": 1.29}, "stiff_vibrations_per_cm": [1351], "bonded_neighbours_Å": {"La73": "O84 2.32, O85 2.34, O64 2.49, O82 2.67, O67 2.88, O68 2.88, F92 2.47", "O82": "C91 1.29, La79 2.49, La74 2.67, La73 2.67", "C91": "O82 1.29, F95 1.36, F93 1.37, F94 1.38", "F92": "La73 2.47, La77 2.49, La74 2.74"}, "bader_charges_e": {"La73": 2.13, "O82": -1.34, "C91": 2.5, "F92": -0.81, "sum over the atoms from the gas": -0.32}, "gap_eV": {"r²SCAN+rVV10": 4.26, "HSE06-D3(BJ)": 5.24}, "band_edges_from_the_vacuum_eV": {"r²SCAN+rVV10": {"highest_filled": -6.09, "lowest_empty": -1.83}, "HSE06-D3(BJ)": {"highest_filled": -6.73, "lowest_empty": -1.49}}, "dipole_e_Å": -0.28, "other_bonds_since_the_reactants": "La58–O85, La74–F92, La74–F93 and La77–F92 formed"}]}, "structures": {"about": "Positions in Å of the reacting groups and the atoms that hold them, with the vacuum along +z. The minima and saddles are r²SCAN+rVV10's. The slab is periodic in its plane, so two bonded atoms may be printed a cell apart.", "the surface before the step": "O64 0.00 0.00 14.16; O67 3.92 -0.01 14.16; O68 1.96 3.40 14.16; La73 1.96 1.13 15.66; La74 0.00 4.53 15.66; La77 3.92 4.53 15.66; La79 -1.97 1.13 15.66; O82 -0.01 2.26 16.26; O84 1.96 -1.14 16.27; O85 3.92 2.27 16.26", "the surface after the step": "O64 0.11 0.28 14.32; O67 3.89 -0.29 14.11; O68 1.62 3.55 14.20; La73 1.98 1.13 15.73; La74 0.10 4.62 15.82; La77 3.82 4.59 15.78; La79 -2.11 1.08 15.54; O82 -0.25 2.15 16.79; O84 1.96 -1.10 16.36; O85 4.01 2.24 15.41; C91 -0.33 2.16 18.08; F92 2.14 3.23 17.02; F93 -0.31 3.42 18.61; F94 -1.50 1.59 18.53; F95 0.67 1.47 18.69"}, "run_times": ["search for the step's paths with the learned potential PET-MAD and D3(BJ), 2 runs (95 atoms): 3,204 to 5,225 s each on 16 vCPUs (AMD EPYC).", "starts for a second search with the learned potential PET-MAD and D3(BJ), 2 runs (95 atoms): 287 to 443 s each on 8 vCPUs (AMD EPYC).", "searches for saddles and their ends with a learned potential, and not DFT, 2 runs (95 atoms): 170 to 247 s each on one shared H100.", "r²SCAN+rVV10 relaxation in VASP, with the learned potential PET-MAD choosing the steps, 7 runs (90 to 95 atoms): 763 to 11,255 s each on 32 vCPUs (AMD EPYC, Intel Xeon).", "r²SCAN+rVV10 single point in VASP, after a rough start in RPBE, 6 runs (90 to 95 atoms): 615 to 1,772 s each on 32 vCPUs (AMD EPYC, Intel Xeon).", "r²SCAN+rVV10 relaxation of a molecule in VASP, with the learned potential PET-MAD choosing the steps (5 atoms): 335 s on 8 vCPUs (AMD EPYC).", "r²SCAN+rVV10 single point of a molecule in VASP, after a rough start in RPBE (5 atoms): 136 s on 8 vCPUs (AMD EPYC).", "r²SCAN+rVV10 search for saddles and their ends in VASP, with the learned potential PET-MAD choosing the steps, 2 runs (95 atoms): 6,755 to 86,558 s each on 32 vCPUs (AMD EPYC).", "search for the lowest product with the learned potential PET-MAD and D3(BJ) (95 atoms): 306 s on 16 vCPUs (AMD EPYC).", "rev-vdW-DF2 single point in VASP, after a rough start in RPBE, 5 runs (90 to 95 atoms): 567 to 1,081 s each on 16 vCPUs (AMD EPYC, Intel Xeon).", "RPBE single point in VASP, after a rough start in RPBE, 5 runs (90 to 95 atoms): 425 to 950 s each on 16 vCPUs (AMD EPYC, Intel Xeon).", "HSE06-D3(BJ) single point in VASP, after a rough start in RPBE, 5 runs (90 to 95 atoms): 943 to 1,526 s each on 32 vCPUs (AMD EPYC, Intel Xeon).", "rev-vdW-DF2 single point of a molecule in VASP, after a rough start in RPBE (5 atoms): 41 s on 8 vCPUs (AMD EPYC).", "RPBE single point of a molecule in VASP, after a rough start in RPBE (5 atoms): 19 s on 8 vCPUs (AMD EPYC).", "HSE06-D3(BJ) single point of a molecule in VASP, after a rough start in RPBE (5 atoms): 29 s on 8 vCPUs (AMD EPYC).", "r²SCAN+rVV10 force constants by finite differences in VASP, 4 runs (90 to 95 atoms): 11,502 to 15,400 s each on 32 vCPUs (AMD EPYC, Intel Xeon).", "r²SCAN+rVV10 force constants by finite differences in VASP (5 atoms): 697 s on 8 vCPUs (AMD EPYC)."]}